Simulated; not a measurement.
{"formula": "Lu2Te5O13", "space_group": "P-1", "property": "relaxed structure and formation energy", "method": {"name": "r²SCAN+rVV10", "program": "our DFT code", "known_error": "On layered crystals in our tests, it missed measured formation enthalpies by 0.08 eV per atom and volumes by 1.9% on average. Its competing phases and elements may have used any of our builds. Put on one zero, their energies agreed within 0.13 meV per atom in nine of ten, but about one magnetic run in fifty ended in another state."}, "notes": ["A learned potential took the relaxation's first steps, and DFT finished it. No distortion of lower symmetry was looked for, except any that an order of spins or orbitals brings, so the crystal may be unstable against one.", "The values with spin–orbit coupling rest on a further run, with no atom moved. All the others leave it out. In our tests on six compounds, our DFT code and VASP differed by 0.01 eV per atom on average in the coupling's effect on the formation energy.", "The hull is built from a list of measured and predicted phases of these elements, in the same method. Most of those were relaxed by a learned potential and then loosely by DFT, which in a few left the potential's cell as it was.", "A label such as Lu1 counts that element's sites, in the structure's order.", "Our list of phases has no other structure of this formula, so none was compared.", "The gap in r²SCAN+rVV10 is typically 20 to 30% too narrow, by our tests."], "values": {"formation_energy_eV_per_atom": -1.895, "energy_above_hull_meV_per_atom": 1, "cohesive_energy_eV_per_atom": 4.83, "band_gap_eV": 3.33, "gap_is_direct": false, "least_direct_gap_eV": 3.5, "density_g_per_cm3": 6.78, "volume_Å3_per_atom": 14.65, "magnetic_order": "none", "formation_energy_with_spin_orbit_eV_per_atom": -1.88, "band_gap_with_spin_orbit_eV": 3.28, "least_direct_gap_with_spin_orbit_eV": 3.44, "dimensions_of_bonding": 2, "is_polar": false, "nearest_neighbours_Å": {"Te–O": 1.87, "Lu–O": 2.15}, "neighbours": {"Lu1": "7 O (6 at 2.15 to 2.29 and 1 at 2.83 Å) [distorted LuO₇ pentagonal bipyramid]", "Lu2": "8 O at 2.24 to 2.61 Å", "Te1, Te2 and Te4": "4 O (3 at 1.87 to 2.01 and 1 at 2.43 to 2.48 Å) [TeO₃ trigonal pyramid]", "Te3": "3 O (2 at 1.88 and 1 at 1.92 Å) [TeO₃ trigonal pyramid]", "Te5": "4 O (2 at 1.87, 1 at 2.05 and 1 at 2.11 Å)", "O1, O2 and O4": "1 Te at 1.87 to 1.89 Å and 1 Lu at 2.15 to 2.24 Å", "O3, O11 and O12": "2 Te at 1.92 to 2.11 Å (129 to 136° apart)", "O5": "2 Te at 1.91 and 2.43 Å and 2 Lu at 2.25 and 2.83 Å", "O6 and O7": "1 Te at 1.87 to 1.88 Å and 2 Lu at 2.23 to 2.33 Å", "O8 and O13": "1 Te at 1.87 to 1.90 Å and 2 Lu (1 at 2.19 to 2.24 and 1 at 2.50 to 2.61 Å)", "O9 and O10": "2 Te (1 at 1.88 and 1 at 2.43 to 2.48 Å) and 1 Lu at 2.27 to 2.29 Å"}, "shortest_distances_of_other_pairs_Å": {"Lu–Lu": 3.74}, "lowest_mixture_of_other_formulas": [{"formula": "Lu2Te4O11", "space_group": "C2/c", "share_of_atoms": 0.85, "formation_energy_eV_per_atom": -2.033, "structure_is_from": "the Materials Project"}, {"formula": "TeO2", "space_group": "P4_32_12", "share_of_atoms": 0.15, "formation_energy_eV_per_atom": -1.121, "structure_is_from": "the Materials Project"}], "energy_above_that_mixture_meV_per_atom": 1}, "measured": ["Measured at an unlisted temperature: a = 6.863 Å, b = 8.596 Å, c = 10.508 Å, α = 88.72°, β = 86.67° and γ = 74.84° (Zeitschrift für Naturforschung B 60, 720, 2005; COD 7222559). The relaxed volume is 1.9% smaller. In the measured cell, the relaxed fractional coordinates put every atom within 0.06 Å of its measured place.", "Measured: volume 14.93 Å³/atom (diffraction)."], "structure": {"cell": {"a": 6.829, "b": 8.556, "c": 10.418, "alpha": 88.34, "beta": 86.54, "gamma": 74.73}, "sites": [["Lu", "2i", 0.0001, 0.2603, 0.2614], ["Lu", "2i", 0.449, 0.47, 0.3193], ["Te", "2i", 0.1277, 0.3493, 0.6038], ["Te", "2i", 0.1579, 0.8042, 0.1354], ["Te", "2i", 0.2717, 0.3964, 0.9809], ["Te", "2i", 0.2913, 0.8802, 0.4706], ["Te", "2i", 0.4371, 0.9054, 0.8025], ["O", "2i", 0.0403, 0.3517, 0.0648], ["O", "2i", 0.0569, 0.821, 0.5363], ["O", "2i", 0.0631, 0.2694, 0.78], ["O", "2i", 0.0636, 0.0168, 0.193], ["O", "2i", 0.1286, 0.4931, 0.3989], ["O", "2i", 0.2325, 0.5012, 0.6837], ["O", "2i", 0.3135, 0.7354, 0.7905], ["O", "2i", 0.3266, 0.2255, 0.2788], ["O", "2i", 0.3375, 0.7374, 0.2685], ["O", "2i", 0.3362, 0.5129, 0.1156], ["O", "2i", 0.3446, 0.985, 0.6226], ["O", "2i", 0.4577, 0.1916, 0.0177], ["O", "2i", 0.4683, 0.6716, 0.4986]], "relaxed_in": "r²SCAN+rVV10", "before_relaxation": {"source": "a measured one from the Crystallography Open Database", "space_group": "P-1", "cell": {"a": 6.863, "b": 8.596, "c": 10.508, "alpha": 88.72, "beta": 86.67, "gamma": 74.84}, "sites": [["Lu", "2i", 0.0003, 0.2603, 0.2599], ["Lu", "2i", 0.4479, 0.4717, 0.3199], ["Te", "2i", 0.1239, 0.3492, 0.6091], ["Te", "2i", 0.159, 0.805, 0.1369], ["Te", "2i", 0.2747, 0.393, 0.9848], ["Te", "2i", 0.2904, 0.879, 0.4751], ["Te", "2i", 0.4383, 0.905, 0.8012], ["O", "2i", 0.0429, 0.351, 0.067], ["O", "2i", 0.0562, 0.8218, 0.5406], ["O", "2i", 0.0645, 0.2646, 0.779], ["O", "2i", 0.0697, 0.0169, 0.1905], ["O", "2i", 0.1259, 0.4942, 0.3958], ["O", "2i", 0.2343, 0.4964, 0.6867], ["O", "2i", 0.3128, 0.739, 0.7873], ["O", "2i", 0.3265, 0.227, 0.279], ["O", "2i", 0.3372, 0.7379, 0.2671], ["O", "2i", 0.3381, 0.5102, 0.1176], ["O", "2i", 0.3464, 0.9861, 0.6228], ["O", "2i", 0.4614, 0.19, 0.0183], ["O", "2i", 0.4668, 0.6712, 0.4996]]}}, "notes_on_the_results": {"notes": ["Through its 7 O, Lu1 shares edges with 2 Lu and 1 Te, and corners with 6 Te. Through its 8 O, Lu2 shares edges with 3 Lu and 3 Te, and corners with 5 Te. Through its 3 to 4 O, each Te shares edges with 0 to 1 Lu and 0 to 1 Te, and corners with 1 to 4 Lu and 1 to 3 Te (Te–O–Te 118 to 136°).", "The strongest bonds, judged by their lengths, form layers, and the shortest contact between those is Te–O at 2.66 Å.", "The formation energy is relative to hcp Lu (ferromagnetic in r²SCAN+rVV10, unlike the real metal; the moments lower that metal by about 25 meV per Lu atom), trigonal Te and O₂ molecules.", "The relaxed crystal is itself among the listed phases, one from the Materials Project, and the Materials Project or the COD lists a sample in its space group.", "No moments survive from a start with parallel spins.", "The band gap is indirect, from the zone-boundary point k = (0.5, 0, 0) to the zone-boundary point k = (0, 0.5, 0.5). The least direct gap lies at a point near k = (0.48, 0.07, −0.07). Here k is in the reciprocal axes of the conventional cell."]}, "run_times": {"relaxation_and_ground_state": ["The learned potential PET-MAD, first guess at the structure, which DFT may not use (40 atoms): 18 s on 4 vCPUs (AMD EPYC).", "Our DFT code, r²SCAN+rVV10 single point, 2 runs (40 atoms): 10 s (12 k-points) and 20 s (18 k-points, spin-polarised) on 16 vCPUs (AMD EPYC).", "Our DFT code, r²SCAN+rVV10 relaxation, 2 runs (40 atoms): 33 s (72 k-points, 2 steps) and 36 s (18 k-points, 11 steps) on 16 vCPUs (AMD EPYC).", "Our DFT code, r²SCAN+rVV10 single point with band energies, 3 runs (40 atoms, 18 k-points): from 11 s (bands at 15 k-points) to 36 s (bands at 74 k-points) on 16 vCPUs (AMD EPYC), summing to 73 s.", "Our DFT code, r²SCAN+rVV10+SOC single point with band energies (40 atoms, 12 k-points, bands at 15 k-points): 43 s on 16 vCPUs (AMD EPYC).", "Together these used 59 vCPU-minutes."]}}